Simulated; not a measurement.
{"formula": "Na3AlTe3", "space_group": "P2_1/c", "property": "effective masses", "method": {"name": "r²SCAN+rVV10 without spin–orbit coupling or phonons, as the bare bands' conductivity masses, averaged over each edge's carriers at 300 K", "program": "The DFT code and BoltzTraP2 26.3.1", "known_error": "In our tests against HSE06 with spin–orbit coupling, r²SCAN's mean masses were 8% off for the electrons of 12 semiconductors and 13% off for the holes of nine, which were mostly too light."}, "notes": ["A carrier's mass is the harmonic mean over directions.", "The distance to the next band is the least at one k-point, among the states within 0.1 eV of the edge.", "Spin–orbit coupling on its heavy atoms can change the masses markedly.", "Coordinates of k are in the reciprocal axes of the conventional cell.", "The remaining notes are on the crystal's structure and ground state.", "The gap in r²SCAN+rVV10 is typically 20 to 30% too narrow, by our tests."], "structure": {"cell": {"a": 7.985, "b": 7.659, "c": 16.028, "beta": 119.23}, "sites": [["Na", "4e", 0.0533, 0.0184, 0.276], ["Na", "4e", 0.28, 0.5017, 0.6049], ["Na", "4e", 0.3192, 0.0035, 0.5971], ["Al", "4e", 0.3335, 0.6398, 0.4169], ["Te", "4e", 0.0386, 0.7426, 0.9237], ["Te", "4e", 0.3449, 0.2101, 0.9258], ["Te", "4e", 0.3432, 0.7386, 0.266]], "relaxed_in": "r²SCAN+rVV10", "starting_structure": "a measured one from the Crystallography Open Database"}, "values": {"electron_mass_mₑ": 1.0, "electron_masses_by_direction_mₑ": {"along b": 0.88, "normal to the ab plane": 0.89, "along a": 1.7}, "electron_density_of_states_mass_mₑ": 2.3, "effective_density_of_conduction_states_at_300_K_per_cm3": 8.7e+19, "conduction_bottom_at": "near k = (0.36, 0.4, −0.38)", "distance_to_the_next_conduction_band_eV": 0.0, "hole_mass_mₑ": 1.5, "hole_masses_by_direction_mₑ": {"at 11° from [10−1]": 0.97, "at 29° from [101]": 1.6, "along b": 3.4}, "hole_density_of_states_mass_mₑ": 2.4, "effective_density_of_valence_states_at_300_K_per_cm3": 9.5e+19, "valence_top_at": "near k = (0.36, 0, −0.29)", "distance_to_the_next_valence_band_eV": 0.0}, "ground_state": {"method": "r²SCAN+rVV10", "program": "dft", "energy_above_hull_meV_per_atom": 0, "magnetic_order": "none"}, "run_times": {"this_property": ["r²SCAN+rVV10 single point with band energies, 7 runs (28 atoms, 12 k-points): from 10 s (bands at 2 k-points) to 90 s (bands at 320 k-points) on 16 vCPUs, summing to 6.9 min.", "BoltzTraP2, band interpolation and Boltzmann transport (28 atoms, 11 bands, 665 irreducible k-points): 10 s on 4 vCPUs (Intel Xeon).", "Together these used 1.9 vCPU-hours."]}}